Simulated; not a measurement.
{"formula": "CuHg2TeO6", "space_group": "C2/m", "property": "magnetic ground state among collinear orders", "method": {"name": "r²SCAN+U (U = 3 eV on Cu)", "program": "dft", "known_error": "It can choose the wrong order, or give one to a crystal that really has none, and on three antiferromagnets of divalent Cu in our tests, r²SCAN with a U made the strongest coupling 1.3 to 1.9 times the measured one. Its competing phases and elements may have used any of our builds. Put on one zero, their energies agreed within 0.13 meV per atom in nine of ten, but about one magnetic run in fifty ended in another state."}, "notes": ["The moments are spins alone, and a site's is that within a sphere whose radius is about 0.4 of its atom's shortest bond.", "A label such as O2 counts that element's sites, in the structure's order.", "The values with spin–orbit coupling rest on a further run, with no atom moved and the spins started along c. All the others leave it out.", "In our tests on ten oxides and oxychlorides of divalent Cu, the gap in r²SCAN with a U missed measured ones by 0.4 eV on average, and was from 1.0 too narrow to 0.4 too wide."], "caution": "Some of these results are doubtful; see the notes after them.", "structure": {"cell": {"a": 10.201, "b": 5.404, "c": 5.207, "beta": 120.4}, "sites": [["Cu", "2a", 0, 0, 0], ["Hg", "4i", 0.2413, 0, 0.7196], ["Te", "2d", 0, 0.5, 0.5], ["O", "4i", 0.295, 0, 0.1754], ["O", "8j", 0.0666, 0.2482, 0.3197]], "relaxed_in": "r²SCAN+U (U = 3 eV on Cu)", "starting_structure": "a calculated one from the Alexandria database"}, "values": {"magnetic_order": "antiferromagnetic", "kind_of_order_is_decided_in_this_method": true, "net_moment_μB_per_formula_unit": 0.0, "site_moments_μB": {"Cu": [0.7, -0.7], "O2": [0.05, -0.05]}, "with_spin_orbit": {"sizes_of_spin_moments_μB": {"Cu": 0.7}}, "without_it_on_the_same_k_points": {"sizes_of_spin_moments_μB": {"Cu": 0.7}}, "list_of_orders": [{"order": "the ground state's order (spins opposed in all of the Cu–Cu pairs at 5.21 Å, all at 5.40 Å and half at 5.77 Å)", "energy_meV_per_magnetic_atom": -10.5}, {"order": "spins opposed in none of the Cu–Cu pairs at 5.21 Å, all at 5.40 Å and half at 5.77 Å", "energy_meV_per_magnetic_atom": -9.1}, {"order": "spins opposed in all of the Cu–Cu pairs at 5.21 Å, none at 5.40 Å and all at 5.77 Å", "energy_meV_per_magnetic_atom": -1.1}, {"order": "spins opposed in all of the Cu–Cu pairs at 5.21 Å, none at 5.40 Å and none at 5.77 Å", "energy_meV_per_magnetic_atom": -0.5}, {"order": "parallel spins", "energy_meV_per_magnetic_atom": 0}]}, "ground_state": {"method": "r²SCAN+U", "program": "dft", "energy_above_hull_meV_per_atom": 50}, "notes_on_the_results": {"notes": ["By their coarse meshes of k-points, the list's energies can be several meV off.", "Spins are opposed in all of the Cu–Cu pairs at 5.21 Å and in all at 5.40 Å. The spins form alternating (1 1 −1) layers, 3.7 Å apart.", "This is the lowest state found from 11 collinear starts. The list's distances and energies, per Cu, are from rougher runs with fewer k-points, on the structure relaxed from parallel spins. With the full k-points, and relaxed only where that promised a gain, this state lies 10.5 meV per Cu below parallel spins. Relaxing this order promised next to no gain, so its structure is the one to which the parallel start relaxed. The list leaves out further states, from +0.7 up.", "The electrons with a U may settle in several states, and this is the lowest that a search found in this cell."]}}